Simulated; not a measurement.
{"material": "amorphous SiO₂/largely crystalline HfO₂ with an oxide layer of Rb", "family": "dipole layers between amorphous silica and largely crystalline hafnia", "design": {"dopant": "Rb", "codopant": null, "share": 50}, "added_cations_1e14_per_cm2": {"Rb": 7.26}, "method": "Learned potentials made this structure. NEP89 quenched the two films, and PET-MAD relaxed them, and then, with every mass set to 25 u, melted the middle of the stack at 5000 K, held it at 3200 K for 4.5 ps, cooled it to 1400 K in 9 ps and then to 100 K, and relaxed it. r²SCAN at 500 eV (PAW, Γ point, dipole correction) then relaxed it for up to 12 steps, towards 0.12 eV/Å. Atoms tagged 0 stayed where the potentials put them, and those tagged 2 moved as one body. The undoped stacks' and crystalline oxides' values were calculated beforehand in the DFT code, with the same PAW files. A threshold shift is the vacuum step of a blank, which is the same stack with a layer of HfO₂, less this stack's.", "check_against_measurements": "This method missed its check: for six elements, differences between mean shifts were 0.32 V off, where 0.25 was allowed and predicting no change gives 0.44. That supports a large change's direction, and not its size. The other quantities are unchecked. No measured shift was compared for Rb.", "limits": "There is no silicon channel, gate metal or fixed charge, and the layer was put at the interface by hand. The potentials have no explicit long-range electrostatics. PET-MAD's energies favour large dipoles more than r²SCAN's do, so it probably exaggerates differences between layers. The slab's free faces can set its gap. The melt's height is fixed by an assumed volume for each oxide, which the added thickness mostly repeats.", "note": "This is one small glass. Its step scatters from glass to glass by 0.6 to 1.2 V, depending on the layer, so only the mean of many is a prediction. A state's shares are as the DFT code divides it among the atoms, and another division would give other shares.", "zero_of_the_shifts": "The blank only adds HfO₂ to HfO₂, which should shift nothing, yet its vacuum step lies 0.26 ± 0.05 V from that of the stack with no layer, for an unknown cause. So the zero of these shifts is unsure by about that much, and those from the blank were mostly more negative than the measured ones.", "threshold_shift_of_all_cells_V": {"mean": -2.166, "standard_error": 0.126, "cells": 112, "mean_from_the_stack_with_no_layer": -1.906}, "r2SCAN": {"vacuum_step_hafnia_less_silica_eV": 0.103, "slab_gap_eV": 2.142, "highest_filled_state_shares": {"O": 0.92, "Si": 0.0, "Hf": 0.05, "Rb": 0.03}, "lowest_empty_state_shares": {"O": 0.58, "Si": 0.37, "Hf": 0.0, "Rb": 0.04}, "threshold_shift_V": -1.333, "largest_force_left_eV_per_angstrom": 0.075, "dopants": {"Rb": {"effective_coordination_number": 4.73, "oxygen_bond_angstrom": 2.84, "share_of_its_oxygens_on_Si": 0.48, "share_of_its_oxygens_on_Hf": 0.61}}, "Si_O_Si_bridges": 46, "oxygens_on_one_Si": 4, "O_O_bonds": 0}, "structure_from_the_learned_potentials": {"cell_angstrom": [10.5, 10.5, 29.0], "elements": "O Si O O Si Si O O O O O Si O Si O Si O O Si O O O O Si Si O Si O Si O Si O O O Si Si O O Si O O O Si O Si O Si Si Si O O O Si Si O O O Si O O O O O O O Si O O O O O O O O O Hf Hf O O O O O O O O Hf O O O O O O O Hf O O O O O O Hf Hf O O O O Hf O Hf Hf O O O Hf Hf O O O O Hf O O O Hf O Hf O O O Hf Hf Hf O Hf O Hf O Hf Hf Hf Hf O O Hf O Rb Rb Rb Rb O Rb O Rb O Rb Rb", "tags": "100000110010011000101101101111001010101110010001001100001110001000001010212211122222122112221212211112211111122111121221112122222222221111221111111111111111", "positions_angstrom": [[8.398, 9.344, 9.549], [5.124, 1.172, 6.116], [5.323, 3.706, 8.454], [8.865, 1.651, 5.819], [7.66, 2.62, 6.338], [10.136, 1.412, 6.789], [7.813, 0.955, 12.028], [3.808, 0.523, 10.544], [8.237, 4.099, 6.086], [4.528, 6.225, 8.46], [0.95, 6.983, 12.534], [8.641, 9.618, 7.946], [7.549, 8.554, 5.095], [3.569, 1.374, 12.129], [3.194, 3.022, 11.908], [0.167, 6.698, 8.48], [8.772, 8.165, 7.244], [3.753, 8.69, 8.921], [2.944, 10.085, 9.462], [9.89, 0.076, 7.668], [9.426, 3.836, 10.033], [5.302, 1.824, 12.386], [0.75, 8.021, 7.684], [0.279, 6.073, 11.477], [1.325, 10.073, 12.015], [2.434, 0.303, 7.98], [7.354, 8.58, 10.482], [7.382, 8.462, 12.0], [2.289, 3.683, 10.745], [3.342, 4.486, 9.852], [5.025, 7.752, 8.505], [9.002, 6.321, 5.276], [7.36, 3.528, 11.745], [10.246, 2.674, 7.818], [9.406, 1.126, 11.682], [6.013, 2.256, 8.651], [10.17, 10.313, 12.217], [3.163, 4.462, 7.057], [10.339, 2.639, 9.42], [1.259, 4.767, 11.324], [6.335, 1.69, 10.077], [3.552, 1.296, 5.736], [1.809, 5.321, 6.755], [1.787, 9.328, 13.372], [9.44, 5.14, 6.304], [1.423, 5.681, 8.308], [2.34, 0.419, 6.37], [8.949, 3.881, 11.589], [8.935, 7.883, 5.636], [7.305, 10.165, 7.222], [1.74, 9.513, 10.488], [9.729, 2.617, 12.354], [4.047, 4.688, 8.449], [1.264, 8.144, 6.135], [5.156, 1.198, 7.754], [0.493, 4.634, 6.034], [6.19, 7.896, 9.644], [6.647, 2.052, 11.601], [9.702, 1.295, 10.099], [9.471, 5.82, 7.782], [0.996, 1.225, 5.964], [10.416, 8.448, 5.231], [9.377, 5.346, 12.112], [2.024, 6.709, 5.888], [6.22, 2.295, 5.626], [6.49, 9.203, 6.173], [7.465, 2.416, 7.942], [5.609, 8.139, 7.029], [10.353, 6.83, 10.06], [2.268, 9.375, 5.848], [1.405, 2.706, 9.805], [5.518, 10.246, 5.439], [4.407, 5.037, 23.855], [3.211, 1.86, 19.36], [6.892, 10.286, 22.088], [8.367, 3.286, 23.475], [4.297, 6.684, 19.622], [5.054, 8.523, 20.177], [0.23, 8.55, 20.196], [1.642, 3.283, 22.089], [4.41, 8.535, 23.852], [6.889, 3.287, 22.092], [9.614, 3.294, 21.887], [4.41, 1.536, 23.852], [2.284, 5.363, 16.64], [5.777, 5.037, 22.382], [4.367, 10.288, 21.895], [2.509, 9.945, 18.814], [3.686, 0.716, 13.677], [1.642, 6.783, 22.091], [1.967, 1.531, 23.902], [9.662, 1.538, 23.841], [0.005, 10.443, 18.194], [0.528, 5.033, 22.374], [8.284, 8.493, 19.526], [7.221, 8.537, 23.903], [1.966, 5.03, 23.904], [0.341, 1.49, 20.266], [5.598, 1.536, 20.288], [2.512, 7.116, 18.712], [1.613, 1.235, 18.353], [0.532, 8.532, 22.372], [4.363, 6.788, 21.897], [5.561, 5.117, 20.289], [8.405, 1.578, 19.287], [8.487, 4.915, 19.361], [6.683, 1.551, 18.141], [0.577, 3.254, 18.251], [9.419, 10.163, 19.833], [0.532, 1.532, 22.371], [7.222, 1.535, 23.902], [2.117, 0.877, 16.381], [5.452, 0.008, 18.126], [0.786, 8.504, 17.743], [4.263, 10.376, 19.685], [1.967, 8.534, 23.903], [2.004, 8.324, 16.153], [6.891, 6.786, 22.093], [1.644, 10.283, 22.086], [9.316, 6.739, 19.823], [5.048, 6.704, 17.773], [10.457, 6.626, 18.197], [9.66, 5.038, 23.848], [9.676, 3.292, 19.745], [9.662, 8.534, 23.843], [8.368, 6.784, 23.476], [4.362, 3.291, 21.897], [9.615, 6.787, 21.887], [7.22, 5.036, 23.906], [3.112, 3.282, 23.481], [8.368, 10.284, 23.473], [5.779, 1.535, 22.381], [9.618, 10.286, 21.887], [3.114, 10.282, 23.479], [4.372, 8.803, 15.366], [4.561, 3.359, 19.781], [1.877, 1.07, 12.06], [3.652, 6.944, 16.31], [3.114, 6.782, 23.481], [5.78, 8.536, 22.38], [2.807, 9.938, 15.059], [3.155, 4.767, 19.505], [0.349, 5.039, 20.296], [1.542, 5.266, 18.437], [4.287, 5.918, 14.859], [4.461, 3.064, 15.424], [7.135, 5.069, 16.962], [9.769, 0.876, 15.602], [6.997, 8.573, 17.125], [7.28, 1.492, 16.341], [3.819, 7.25, 12.498], [5.589, 3.195, 18.075], [9.578, 8.015, 13.987], [9.803, 8.64, 16.548], [1.61, 4.626, 14.173], [6.339, 10.309, 14.185]]}, "structure_after_r2SCAN": {"cell_angstrom": [10.5, 10.5, 29.0], "elements": "O Si O O Si Si O O O O O Si O Si O Si O O Si O O O O Si Si O Si O Si O Si O O O Si Si O O Si O O O Si O Si O Si Si Si O O O Si Si O O O Si O O O O O O O Si O O O O O O O O O Hf Hf O O O O O O O O Hf O O O O O O O Hf O O O O O O Hf Hf O O O O Hf O Hf Hf O O O Hf Hf O O O O Hf O O O Hf O Hf O O O Hf Hf Hf O Hf O Hf O Hf Hf Hf Hf O O Hf O Rb Rb Rb Rb O Rb O Rb O Rb Rb", "tags": "100000110010011000101101101111001010101110010001001100001110001000001010212211122222122112221212211112211111122111121221112122222222221111221111111111111111", "positions_angstrom": [[8.393, 9.342, 9.541], [5.124, 1.172, 6.116], [5.323, 3.706, 8.454], [8.865, 1.651, 5.819], [7.66, 2.62, 6.338], [10.136, 1.412, 6.789], [7.728, 0.973, 12.037], [3.757, 0.508, 10.507], [8.237, 4.099, 6.086], [4.528, 6.225, 8.46], [0.876, 6.944, 12.537], [8.641, 9.618, 7.946], [7.549, 8.554, 5.095], [3.459, 1.358, 12.054], [3.096, 3.012, 11.879], [0.167, 6.698, 8.48], [8.772, 8.165, 7.244], [3.753, 8.69, 8.921], [2.91, 10.068, 9.434], [9.89, 0.076, 7.668], [9.346, 3.852, 9.99], [5.195, 1.847, 12.332], [0.75, 8.021, 7.684], [0.211, 6.065, 11.466], [1.213, 10.081, 11.886], [2.434, 0.303, 7.98], [7.354, 8.572, 10.474], [7.37, 8.471, 11.989], [2.229, 3.695, 10.712], [3.315, 4.471, 9.831], [5.025, 7.752, 8.505], [9.002, 6.321, 5.276], [7.271, 3.546, 11.714], [10.246, 2.674, 7.818], [9.306, 1.135, 11.642], [6.013, 2.256, 8.651], [10.067, 10.305, 12.115], [3.163, 4.462, 7.057], [10.28, 2.653, 9.418], [1.186, 4.772, 11.26], [6.316, 1.672, 10.066], [3.552, 1.296, 5.736], [1.809, 5.321, 6.755], [1.683, 9.302, 13.191], [9.44, 5.14, 6.304], [1.423, 5.681, 8.308], [2.34, 0.419, 6.37], [8.858, 3.889, 11.544], [8.935, 7.883, 5.636], [7.305, 10.165, 7.222], [1.655, 9.507, 10.374], [9.646, 2.629, 12.304], [4.047, 4.688, 8.449], [1.264, 8.144, 6.135], [5.156, 1.198, 7.754], [0.493, 4.634, 6.034], [6.194, 7.9, 9.625], [6.562, 2.06, 11.601], [9.601, 1.32, 10.06], [9.471, 5.82, 7.782], [0.996, 1.225, 5.964], [10.416, 8.448, 5.231], [9.294, 5.345, 12.069], [2.024, 6.709, 5.888], [6.22, 2.295, 5.626], [6.49, 9.203, 6.173], [7.465, 2.416, 7.942], [5.609, 8.139, 7.029], [10.311, 6.836, 10.044], [2.268, 9.375, 5.848], [1.348, 2.719, 9.772], [5.518, 10.246, 5.439], [3.996, 5.04, 23.464], [2.807, 1.846, 19.06], [6.48, 10.288, 21.697], [7.955, 3.289, 23.084], [3.877, 6.667, 19.276], [4.656, 8.525, 19.761], [-0.167, 8.549, 19.78], [1.23, 3.285, 21.698], [3.998, 8.537, 23.461], [6.477, 3.29, 21.701], [9.202, 3.297, 21.496], [3.998, 1.538, 23.461], [1.846, 5.35, 16.279], [5.365, 5.04, 21.991], [3.955, 10.291, 21.504], [2.128, 9.947, 18.434], [3.549, 0.678, 13.557], [1.23, 6.785, 21.7], [1.556, 1.533, 23.511], [9.25, 1.541, 23.45], [-0.356, 10.48, 17.874], [0.116, 5.036, 21.983], [7.863, 8.487, 19.221], [6.81, 8.54, 23.512], [1.555, 5.033, 23.513], [-0.061, 1.524, 19.889], [5.223, 1.542, 19.881], [2.107, 7.107, 18.337], [1.214, 1.275, 18.039], [0.12, 8.535, 21.981], [3.951, 6.791, 21.506], [5.149, 5.114, 19.906], [8.003, 1.57, 18.911], [8.065, 4.903, 18.958], [6.273, 1.586, 17.776], [0.16, 3.256, 17.862], [8.99, 10.159, 19.458], [0.12, 1.535, 21.98], [6.81, 1.538, 23.511], [1.763, 0.956, 16.072], [5.04, 0.047, 17.696], [0.426, 8.516, 17.501], [3.882, 10.383, 19.297], [1.556, 8.537, 23.512], [1.619, 8.352, 15.856], [6.479, 6.788, 21.702], [1.232, 10.286, 21.695], [8.891, 6.713, 19.442], [4.643, 6.625, 17.441], [10.059, 6.609, 17.84], [9.248, 5.041, 23.457], [9.252, 3.285, 19.368], [9.25, 8.537, 23.452], [7.956, 6.787, 23.085], [3.95, 3.294, 21.506], [9.203, 6.79, 21.496], [6.808, 5.038, 23.514], [2.701, 3.284, 23.09], [7.956, 10.287, 23.082], [5.367, 1.538, 21.99], [9.206, 10.289, 21.496], [2.702, 10.285, 23.087], [4.078, 8.74, 15.2], [4.149, 3.366, 19.409], [1.758, 1.081, 11.916], [3.254, 6.889, 15.999], [2.702, 6.785, 23.09], [5.368, 8.539, 21.989], [2.559, 9.932, 14.924], [2.731, 4.759, 19.142], [-0.079, 5.032, 19.908], [1.116, 5.248, 18.078], [3.995, 5.861, 14.594], [4.29, 3.081, 15.028], [6.729, 5.046, 16.522], [9.393, 0.849, 15.357], [6.539, 8.487, 16.89], [6.907, 1.633, 15.982], [3.635, 7.206, 12.323], [5.159, 3.207, 17.691], [9.456, 7.937, 13.929], [9.369, 8.663, 16.37], [1.214, 4.168, 14.074], [6.115, 10.207, 14.066]]}, "run_times": ["melt and quench of 2 cells with the learned potential PET-MAD, 64 runs (156 atoms): 2,021 to 5,232 s each on 4 vCPUs (AMD EPYC, Intel Xeon).", "r²SCAN relaxation, 121 runs (156 atoms): 140 to 1,164 s each on 16 vCPUs (AMD EPYC, Intel Xeon).", "HSE06 single point, 4 runs (156 atoms): 389 to 1,005 s each on 16 vCPUs (AMD EPYC, Intel Xeon)."]}